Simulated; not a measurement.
{"formula": "Sc6CrSb2", "space_group": "P-62m", "property": "magnetocrystalline anisotropy and orbital moments", "method": {"name": "r²SCAN with spin–orbit coupling, in the projected form, by second variation, summed by tetrahedra", "program": "dft", "known_error": "On 20 ferromagnetic metals in our tests, given their measured structures and orders, it had the measured easy direction for 16 and the anisotropy constant within a factor of two for 10, but another order can reverse its sign. r²SCAN has no unique form for spins that can tilt. On 60 random magnets with small cells, in the DFT code but with smearing, older PAW data and coarser k-meshes, the spin–orbit part in its multicollinear form, which we trust less, differed from the projected form's by a median of 21%, and had the other sign for 6. In the projected form, second variation came within 10% of self-consistent runs for 56 of the 58 of those that had both."}, "notes": ["The anisotropy is for 0 K, and includes the dipolar energy. We haven't tested the orbital moments against measurements.", "An element's sites are numbered as they come in the structure.", "The remaining notes are on the crystal's structure and ground state.", "r²SCAN puts the magnetic metals Cr, Fe and Co too low in energy beside many of their compounds, so one that has been made can seem unstable, most of all where that element is among its competing phases.", "r²SCAN can give a metal moments that are too large, or that the real one lacks, and can choose the wrong order."], "caution": "Some of these results are doubtful; see the notes after them.", "structure": {"cell": {"a": 7.618, "c": 4.114}, "sites": [["Sc", "3f", 0.402, 0, 0], ["Sc", "3g", 0.762, 0, 0.5], ["Cr", "1a", 0, 0, 0], ["Sb", "2d", "1/3", "2/3", 0.5]], "relaxed_in": "r²SCAN", "starting_structure": "a calculated one from the Alexandria database"}, "values": {"anisotropy_constant_MJ_per_m3": -0.0053, "anisotropy_energy_meV_per_magnetic_atom": -0.0068, "easy_plane_at_right_angles_to": "c", "direction_is_clear_of_the_k_point_error": false, "spin_magnetisation_T": 0.06, "orbital_moments_μB": {"spins along c": {"Sc1": -0.008, "Sc2": -0.003, "Cr": -0.013, "Sb": 0.002}, "spins along a": {"Sc1": -0.005, "Sc2": -0.004, "Cr": -0.013, "Sb": 0.002}}}, "ground_state": {"method": "r²SCAN", "program": "dft", "energy_above_hull_meV_per_atom": 7, "magnetic_order": "ferrimagnetic"}, "notes_on_the_results": {"notes": ["Spin–orbit coupling is added to the collinear state by second variation. In r²SCAN the spin moments within atomic spheres are Sc1 0.45, Sc2 0.36, Cr −3.10 μB. The magnetic atoms are taken to be those of Cr.", "The spins come out lying in the plane at right angles to c. Along c they cost 0.0068 meV per magnetic atom more, so K = −0.0053 MJ/m³, to within about 0.0032 from the k-points and how they are summed. K is too near its error, so which direction is easier isn't settled.", "In meV per magnetic atom, the energy along a less that along c is made of −0.0135 from spin–orbit coupling in second variation with smearing, +0.0002 from removing the smearing and +0.0065 from the dipolar fields between the atoms (without a sample's shape). Half the change in each element's spin–orbit energy is Sc −0.0113, Cr −0.0165, Sb +0.0143. That splits what two elements cause together equally between them, and would add up to the first part if second order were exact.", "Orbital moments are means over a site's atoms, projected on orthogonalised (Löwdin) atomic orbitals, in second variation, and positive where parallel to the atom's spin.", "The anisotropy field 2|K|/M would be 0.240 T, but no field, magnetic hardness or energy product is given as a value, since K's sign isn't settled.", "The dipolar part is summed over the spin density of the run without spin–orbit coupling. It leaves out each atom's field on itself, taking an atom to be all the points that lie nearest to it. With touching spheres as the atoms, it would be −0.0009 meV per magnetic atom, in place of +0.0065.", "In its projected form, r²SCAN sees the spin density only along the direction that is being tested, so a tilt of the spins away from that direction has no exchange field.", "The finest k-mesh has 1,800 points. The directions' energies are summed on it by tetrahedra, which have no smearing but converge more slowly with the k-mesh. The density, the spin and orbital moments and the elements' shares have a Gaussian smearing of 0.1 eV. The PAW data and the cutoff, of 528 eV, are the defaults of the DFT code."]}, "run_times": {"this_property": ["r²SCAN single point (9 atoms, 225 k-points, spin-polarised): 50 s on 4 vCPUs (Intel Xeon).", "NumPy and SciPy, dipolar sum over the spin density: 9 s on 4 vCPUs (Intel Xeon).", "r²SCAN single point with force-theorem magnetic anisotropy, continued from the converged state (9 atoms, 225 k-points, 1,800-point k-mesh for the non-self-consistent bands, spin-polarised): 4.7 min on 4 vCPUs (Intel Xeon).", "Together these used 23 vCPU-minutes."]}}